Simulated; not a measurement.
{"material": "amorphous SiO₂/largely crystalline HfO₂ with an oxide layer of Ta", "family": "dipole layers between amorphous silica and largely crystalline hafnia", "design": {"dopant": "Ta", "codopant": null, "share": 50}, "added_cations_1e14_per_cm2": {"Ta": 7.26}, "method": "Learned potentials made this structure. NEP89 quenched the two films, and PET-MAD relaxed them, and then, with every mass set to 25 u, melted the middle of the stack at 5000 K, held it at 3200 K for 4.5 ps, cooled it to 1400 K in 9 ps and then to 100 K, and relaxed it. r²SCAN at 500 eV (PAW, Γ point, dipole correction) then relaxed it for up to 12 steps, towards 0.12 eV/Å. Atoms tagged 0 stayed where the potentials put them, and those tagged 2 moved as one body. The undoped stacks' and crystalline oxides' values were calculated beforehand in the DFT code, with the same PAW files. A threshold shift is the vacuum step of a blank, which is the same stack with a layer of HfO₂, less this stack's.", "check_against_measurements": "This method missed its check: for six elements, differences between mean shifts were 0.32 V off, where 0.25 was allowed and predicting no change gives 0.44. That supports a large change's direction, and not its size. The other quantities are unchecked.", "limits": "There is no silicon channel, gate metal or fixed charge, and the layer was put at the interface by hand. The potentials have no explicit long-range electrostatics. PET-MAD's energies favour large dipoles more than r²SCAN's do, so it probably exaggerates differences between layers. The slab's free faces can set its gap. The melt's height is fixed by an assumed volume for each oxide, which the added thickness mostly repeats.", "note": "This is one small glass. Its step scatters from glass to glass by 0.6 to 1.2 V, depending on the layer, so only the mean of many is a prediction. A state's shares are as the DFT code divides it among the atoms, and another division would give other shares.", "zero_of_the_shifts": "The blank only adds HfO₂ to HfO₂, which should shift nothing, yet its vacuum step lies 0.26 ± 0.05 V from that of the stack with no layer, for an unknown cause. So the zero of these shifts is unsure by about that much, and those from the blank were mostly more negative than the measured ones. This layer's mean shift is negative from the blank and positive from the stack with no layer, so the calculation doesn't show which way it moves a threshold.", "threshold_shift_of_all_cells_V": {"mean": -0.119, "standard_error": 0.067, "cells": 127, "mean_from_the_stack_with_no_layer": 0.142}, "r2SCAN": {"vacuum_step_hafnia_less_silica_eV": -2.864, "slab_gap_eV": 0.67, "highest_filled_state_shares": {"Si": 0.07, "O": 0.93, "Hf": 0.0, "Ta": 0.0}, "lowest_empty_state_shares": {"Si": 0.0, "O": 0.37, "Hf": 0.13, "Ta": 0.49}, "threshold_shift_V": 1.085, "largest_force_left_eV_per_angstrom": 0.104, "dopants": {"Ta": {"effective_coordination_number": 4.8, "oxygen_bond_angstrom": 1.924, "share_of_its_oxygens_on_Si": 0.12, "share_of_its_oxygens_on_Hf": 0.74}}, "Si_O_Si_bridges": 45, "oxygens_on_one_Si": 6, "O_O_bonds": 0}, "structure_from_the_learned_potentials": {"cell_angstrom": [10.5, 10.5, 30.0], "elements": "Si O O Si O O O O O O O O O O Si O O O O Si O Si O Si O O O Si O O Si O Si Si O O O O O Si O O Si Si Si Si Si O O O O O O Si Si O O O Si Si Si Si O O O O O O Si Si O O O O O Hf O O Hf Hf O O O Hf Hf O Hf O Hf O O Hf O O O O O O O O O O Hf Hf O Hf O Hf Hf Hf O O Hf O O O O O O O O Hf O O O O O O Hf O O Hf O Hf Hf O Hf O Hf Hf Hf O O O O O Ta O Ta O O O O O O O O O O O Ta Ta O O Ta O Ta O Ta Ta O O", "tags": "0110000011001011011111110101001001100110111010111110011011000011000001101222211212122212221112222212212111211111211122111211212112221111222121221111111111111111111111111111", "positions_angstrom": [[5.218, 5.362, 8.066], [1.236, 6.102, 11.68], [7.983, 3.874, 9.38], [4.324, 3.213, 6.177], [1.137, 1.319, 5.993], [6.629, 0.207, 6.196], [0.399, 10.289, 8.147], [4.559, 6.758, 7.507], [2.435, 4.409, 9.967], [2.134, 9.554, 12.708], [2.836, 3.386, 5.536], [2.194, 7.564, 6.723], [0.828, 8.062, 9.954], [7.838, 1.337, 8.313], [1.486, 3.196, 9.42], [9.535, 6.026, 10.152], [4.456, 1.588, 6.306], [9.157, 9.427, 9.944], [6.171, 6.811, 11.783], [8.752, 1.69, 12.221], [5.383, 5.485, 9.65], [4.484, 9.751, 9.467], [3.71, 10.466, 10.691], [6.503, 3.522, 13.291], [0.028, 6.51, 5.575], [9.427, 0.117, 12.487], [10.154, 7.907, 7.728], [0.093, 6.989, 10.941], [5.563, 3.87, 5.301], [4.366, 4.037, 7.6], [1.13, 2.449, 12.191], [4.326, 9.26, 6.355], [7.028, 4.199, 6.003], [9.314, 4.735, 9.147], [9.752, 7.949, 11.982], [3.38, 8.829, 8.719], [7.637, 2.713, 6.211], [5.616, 8.756, 10.08], [5.106, 3.164, 14.077], [1.472, 2.885, 6.272], [3.875, 5.587, 11.82], [7.36, 9.17, 11.949], [5.972, 8.403, 11.613], [0.607, 7.782, 6.405], [2.425, 5.017, 11.469], [0.201, 0.11, 6.526], [8.908, 9.283, 11.551], [6.132, 4.188, 11.874], [10.039, 2.675, 12.382], [7.551, 2.267, 13.175], [4.754, 8.943, 12.551], [1.792, 2.91, 7.863], [9.182, 0.542, 6.214], [5.407, 5.486, 11.246], [7.352, 2.328, 9.534], [9.522, 5.233, 7.624], [5.813, 2.386, 9.808], [1.516, 2.052, 10.642], [10.381, 8.952, 8.96], [7.81, 1.194, 6.711], [5.103, 0.162, 6.748], [3.623, 8.076, 7.294], [10.478, 3.694, 9.525], [8.236, 1.607, 10.738], [5.194, 0.178, 8.355], [0.514, 9.245, 5.691], [6.644, 5.122, 7.298], [0.252, 3.848, 5.799], [9.777, 5.136, 6.037], [3.607, 10.085, 12.265], [2.125, 3.741, 12.495], [8.309, 4.967, 5.315], [0.238, 1.867, 20.634], [5.494, 8.497, 22.874], [5.495, 5.778, 22.69], [1.998, 7.032, 24.271], [1.996, 5.778, 22.69], [4.129, 7.211, 17.742], [9.058, 5.542, 20.584], [5.492, 1.777, 24.263], [8.313, 10.387, 15.28], [3.742, 0.484, 24.628], [0.03, 6.99, 20.421], [7.243, 9.614, 23.16], [0.244, 4.369, 23.177], [1.992, 3.252, 22.881], [1.871, 0.838, 20.604], [7.241, 2.924, 24.697], [8.991, 1.777, 24.266], [8.994, 3.255, 22.884], [5.319, 5.337, 19.168], [2.128, 0.431, 16.999], [7.525, 9.874, 20.826], [7.243, 8.178, 24.693], [1.988, 0.528, 22.676], [8.998, 5.783, 22.696], [8.991, 0.53, 22.677], [1.996, 8.499, 22.873], [0.211, 9.797, 21.024], [0.242, 2.923, 24.699], [5.492, 0.526, 22.676], [2.036, 7.561, 19.164], [3.744, 4.367, 23.17], [0.824, 9.977, 14.137], [0.331, 4.626, 21.085], [5.834, 6.397, 20.719], [3.746, 8.18, 24.692], [1.92, 5.883, 20.542], [8.916, 0.687, 17.024], [5.036, 5.561, 17.164], [7.26, 7.651, 17.001], [2.226, 6.89, 15.696], [5.495, 7.03, 24.272], [1.511, 10.279, 18.867], [3.716, 4.37, 21.059], [3.379, 9.743, 20.829], [7.241, 0.482, 24.632], [3.747, 5.735, 24.644], [7.102, 10.166, 17.487], [2.331, 9.603, 15.428], [7.185, 4.731, 14.134], [3.745, 9.615, 23.156], [7.193, 4.822, 21.113], [2.368, 4.642, 18.958], [7.245, 5.735, 24.65], [5.233, 9.434, 15.34], [8.995, 8.501, 22.882], [9.256, 9.89, 18.83], [9.141, 0.687, 20.567], [5.494, 3.251, 22.878], [0.252, 5.736, 24.653], [1.991, 1.777, 24.264], [3.783, 6.966, 20.722], [7.372, 8.878, 19.081], [3.776, 8.193, 16.004], [8.39, 1.769, 18.997], [0.246, 9.617, 23.158], [0.239, 0.482, 24.633], [8.997, 7.034, 24.278], [0.317, 8.606, 19.296], [7.244, 4.369, 23.175], [7.76, 7.106, 20.024], [3.742, 2.924, 24.693], [0.249, 8.18, 24.692], [8.258, 2.508, 16.587], [6.911, 4.869, 16.899], [3.679, 8.543, 19.398], [0.552, 5.196, 16.944], [0.353, 6.957, 15.959], [3.485, 1.47, 15.862], [3.267, 1.951, 19.658], [8.822, 4.508, 18.883], [3.937, 3.908, 17.328], [3.622, 9.565, 17.682], [0.044, 8.255, 14.606], [1.531, 1.556, 13.514], [2.363, 3.761, 15.198], [5.228, 6.56, 15.462], [5.558, 8.32, 19.674], [5.88, 2.906, 18.884], [1.909, 3.974, 17.025], [7.401, 6.142, 15.335], [1.334, 2.314, 17.506], [9.238, 6.017, 15.42], [3.403, 2.343, 14.274], [3.974, 0.934, 13.105], [6.995, 9.125, 15.728], [10.391, 7.964, 17.425], [4.116, 3.577, 19.398], [7.61, 3.342, 18.144], [7.409, 7.788, 14.407], [0.258, 0.351, 16.131]]}, "structure_after_r2SCAN": {"cell_angstrom": [10.5, 10.5, 30.0], "elements": "Si O O Si O O O O O O O O O O Si O O O O Si O Si O Si O O O Si O O Si O Si Si O O O O O Si O O Si Si Si Si Si O O O O O O Si Si O O O Si Si Si Si O O O O O O Si Si O O O O O Hf O O Hf Hf O O O Hf Hf O Hf O Hf O O Hf O O O O O O O O O O Hf Hf O Hf O Hf Hf Hf O O Hf O O O O O O O O Hf O O O O O O Hf O O Hf O Hf Hf O Hf O Hf Hf Hf O O O O O Ta O Ta O O O O O O O O O O O Ta Ta O O Ta O Ta O Ta Ta O O", "tags": "0110000011001011011111110101001001100110111010111110011011000011000001101222211212122212221112222212212111211111211122111211212112221111222121221111111111111111111111111111", "positions_angstrom": [[5.218, 5.362, 8.066], [1.326, 6.108, 11.649], [8.019, 3.854, 9.376], [4.324, 3.213, 6.177], [1.137, 1.319, 5.993], [6.629, 0.207, 6.196], [0.399, 10.289, 8.147], [4.559, 6.758, 7.507], [2.523, 4.43, 9.941], [2.291, 9.607, 12.71], [2.836, 3.386, 5.536], [2.194, 7.564, 6.723], [0.858, 8.074, 9.94], [7.838, 1.337, 8.313], [1.54, 3.222, 9.423], [9.569, 6.028, 10.157], [4.456, 1.588, 6.306], [9.163, 9.388, 9.951], [6.284, 6.875, 11.755], [8.997, 1.675, 12.146], [5.425, 5.507, 9.639], [4.509, 9.745, 9.449], [3.753, 10.468, 10.671], [6.789, 3.547, 13.144], [0.028, 6.51, 5.575], [9.597, 0.094, 12.451], [10.154, 7.907, 7.728], [0.15, 6.978, 10.922], [5.563, 3.87, 5.301], [4.366, 4.037, 7.6], [1.328, 2.471, 12.217], [4.326, 9.26, 6.355], [7.028, 4.199, 6.003], [9.341, 4.726, 9.151], [9.837, 7.931, 11.998], [3.38, 8.829, 8.719], [7.637, 2.713, 6.211], [5.669, 8.785, 10.07], [5.415, 3.239, 13.989], [1.472, 2.885, 6.272], [3.987, 5.633, 11.808], [7.455, 9.219, 11.979], [6.077, 8.46, 11.588], [0.607, 7.782, 6.405], [2.54, 5.052, 11.433], [0.201, 0.11, 6.526], [9.009, 9.273, 11.565], [6.34, 4.32, 11.83], [10.249, 2.657, 12.484], [7.743, 2.236, 13.041], [4.863, 8.957, 12.565], [1.792, 2.91, 7.863], [9.182, 0.542, 6.214], [5.518, 5.552, 11.225], [7.464, 2.266, 9.618], [9.522, 5.233, 7.624], [6.042, 2.18, 10.202], [1.629, 2.087, 10.654], [10.381, 8.952, 8.96], [7.81, 1.194, 6.711], [5.103, 0.162, 6.748], [3.623, 8.076, 7.294], [10.546, 3.742, 9.565], [8.647, 1.646, 10.626], [5.194, 0.178, 8.355], [0.514, 9.245, 5.691], [6.644, 5.122, 7.298], [0.252, 3.848, 5.799], [9.777, 5.136, 6.037], [3.752, 10.115, 12.233], [2.302, 3.784, 12.491], [8.309, 4.967, 5.315], [0.895, 1.864, 20.523], [6.167, 8.514, 22.758], [6.168, 5.795, 22.574], [2.67, 7.05, 24.155], [2.67, 5.796, 22.574], [4.749, 7.246, 17.6], [9.712, 5.548, 20.453], [6.165, 1.794, 24.147], [9.038, 10.286, 15.194], [4.415, 0.501, 24.512], [0.691, 7.006, 20.336], [7.916, 9.632, 23.044], [0.918, 4.387, 23.061], [2.664, 3.269, 22.765], [2.527, 0.834, 20.488], [7.914, 2.942, 24.581], [9.664, 1.794, 24.15], [9.667, 3.273, 22.768], [5.961, 5.351, 19.018], [2.748, 0.437, 16.896], [8.18, 9.871, 20.737], [7.916, 8.196, 24.578], [2.66, 0.546, 22.56], [9.671, 5.801, 22.58], [9.664, 0.547, 22.561], [2.669, 8.516, 22.757], [0.865, 9.804, 20.924], [0.915, 2.941, 24.583], [6.165, 0.544, 22.56], [2.675, 7.569, 19.05], [4.417, 4.384, 23.054], [1.087, 9.998, 14.195], [0.984, 4.64, 20.973], [6.465, 6.39, 20.577], [4.419, 8.198, 24.576], [2.563, 5.922, 20.438], [9.487, 0.686, 16.966], [5.613, 5.577, 17.01], [7.882, 7.594, 16.854], [2.778, 6.85, 15.664], [6.168, 7.048, 24.156], [2.191, 10.237, 18.786], [4.448, 4.388, 20.954], [4.056, 9.75, 20.716], [7.914, 0.5, 24.516], [4.42, 5.753, 24.529], [7.73, 10.116, 17.374], [2.814, 9.586, 15.357], [7.628, 4.677, 13.997], [4.418, 9.633, 23.04], [7.856, 4.827, 20.999], [3.012, 4.661, 18.911], [7.918, 5.753, 24.534], [5.876, 9.4, 15.256], [9.668, 8.519, 22.766], [9.9, 9.927, 18.743], [9.792, 0.712, 20.459], [6.168, 3.268, 22.762], [0.925, 5.754, 24.537], [2.664, 1.794, 24.148], [4.432, 6.985, 20.594], [8.009, 8.881, 19.003], [4.34, 8.218, 15.848], [8.996, 1.794, 18.912], [0.919, 9.635, 23.042], [0.912, 0.5, 24.517], [9.67, 7.051, 24.162], [0.954, 8.61, 19.187], [7.917, 4.387, 23.059], [8.412, 7.109, 19.902], [4.415, 2.942, 24.578], [0.922, 8.197, 24.576], [8.831, 2.49, 16.474], [7.493, 4.856, 16.772], [4.311, 8.567, 19.25], [1.078, 5.188, 17.027], [0.911, 6.875, 15.914], [3.969, 1.534, 15.746], [3.927, 1.955, 19.574], [9.434, 4.519, 18.76], [4.494, 3.93, 17.221], [4.263, 9.595, 17.541], [0.52, 8.187, 14.613], [1.806, 1.595, 13.531], [2.726, 3.795, 15.162], [5.788, 6.554, 15.319], [6.195, 8.322, 19.543], [6.497, 2.899, 18.752], [2.442, 3.964, 17.006], [8.016, 6.055, 15.175], [1.921, 2.298, 17.53], [9.849, 5.864, 15.26], [3.732, 2.398, 14.154], [4.219, 0.959, 13.032], [7.644, 9.052, 15.596], [10.944, 7.908, 17.376], [4.756, 3.59, 19.278], [8.216, 3.361, 18.014], [8.024, 7.717, 14.28], [0.834, 0.381, 16.152]]}, "run_times": ["melt and quench of 2 cells with the learned potential PET-MAD, 64 runs (172 atoms): 2,169 to 5,211 s each on 4 vCPUs (AMD EPYC, Intel Xeon).", "r²SCAN relaxation, 128 runs (172 atoms): 123 to 933 s each on 16 vCPUs (AMD EPYC, Intel Xeon).", "HSE06 single point, 4 runs (172 atoms): 501 to 856 s each on 16 vCPUs (AMD EPYC, Intel Xeon)."]}